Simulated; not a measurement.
{"formula": "PbO2", "space_group": "P4_2/mnm", "property": "relaxed structure and formation energy", "method": {"name": "r²SCAN", "program": "dft", "known_error": "On oxides and halides in our tests, it missed measured formation enthalpies by 0.07 eV per atom and volumes by 1% on average. Its competing phases and elements may have used one too. Put on one zero, their energies agreed within 0.13 meV per atom in nine of ten, but about one magnetic run in fifty ended in another state."}, "notes": ["A learned potential took the relaxation's first steps, and DFT finished it. No distortion of lower symmetry was looked for, except any that an order of spins or orbitals brings, so the crystal may be unstable against one.", "The hull is built from a list of measured and predicted phases of these elements, in the same method. Most of those were relaxed by a learned potential and then loosely by DFT, which in a few left the potential's cell as it was.", "Without spin–orbit coupling, which lowers free atoms of Tl, Pb, Bi and Po, the cohesive energy is too high.", "The formation energy is relative to fcc Pb and O₂ molecules."], "caution": "Some of these results are doubtful; see the notes after them.", "structure": {"cell": {"a": 4.985, "c": 3.405}, "sites": [["Pb", "2a", 0, 0, 0], ["O", "4f", 0.3073, 0.3073, 0]], "relaxed_in": "r²SCAN", "before_relaxation": {"source": "a measured one from the Crystallography Open Database", "space_group": "P4_2/mnm", "cell": {"a": 4.958, "c": 3.388}, "sites": [["Pb", "2a", 0, 0, 0], ["O", "4f", 0.3072, 0.3072, 0]]}}, "values": {"formation_energy_eV_per_atom": -0.964, "energy_above_hull_meV_per_atom": 0, "cohesive_energy_eV_per_atom": 3.8, "band_gap_eV": 0.0, "states_at_fermi_level_per_eV_per_atom": 0.04, "unenhanced_sommerfeld_coefficient_mJ_per_K2_per_mol_of_atoms": 0.1, "density_g_per_cm3": 9.39, "volume_Å3_per_atom": 14.1, "magnetic_order": "none", "formation_energy_with_spin_orbit_eV_per_atom": -0.877, "band_gap_with_spin_orbit_eV": 0.0, "states_at_fermi_level_with_spin_orbit_per_eV_per_atom": 0.04, "dimensions_of_bonding": 3, "is_polar": false, "nearest_neighbours_Å": {"Pb–O": 2.17}, "neighbours": {"Pb": "6 O (2 at 2.17 and 4 at 2.18 Å) [PbO₆ octahedron, angles 77 to 103°]", "O": "3 Pb (1 at 2.17 and 2 at 2.18 Å)"}, "shortest_distances_of_other_pairs_Å": {"Pb–Pb": 3.4}, "lowest_mixture_of_other_formulas": [{"formula": "Pb2O3", "space_group": "P2_1/c", "share_of_atoms": 0.833, "formation_energy_eV_per_atom": -1.097, "structure_is_from": "the Materials Project"}, {"formula": "O2", "space_group": "C2/m", "share_of_atoms": 0.167, "formation_energy_eV_per_atom": -0.028, "structure_is_from": "the Materials Project"}], "energy_above_that_mixture_meV_per_atom": -45}, "measured": ["Measured at an unlisted temperature: a = 4.958 Å and c = 3.388 Å (Bolzan et al., Acta Crystallographica B, 1997; COD 9014175). The relaxed volume is 1.6% larger. In the measured cell, the relaxed fractional coordinates put every atom within 0.01 Å of its measured place.", "The measured enthalpy of formation is −0.948 eV per atom, at room temperature, taken here to be of the form with space group P4_2/mnm (quoted by Friedrich et al., arXiv:1811.08952, 2018).", "The measured heat capacity is 20.39 J/(K·mol of atoms), at 298 K (assessed by Robie and Hemingway, U.S. Geological Survey Bulletin 2131, 1995).", "The measured standard entropy is 23.93 J/(K·mol of atoms), at 298 K (assessed by Robie and Hemingway, U.S. Geological Survey Bulletin 2131, 1995).", "The measured highest Raman-active phonon that isn't an LO mode is 653 cm⁻¹, by Raman spectroscopy (Burgio et al., Analyst, 2001).", "A measured enthalpy of formation is usually for about 298 K, and from the elements in their standard states. It includes zero-point motion and the heat that the compound and its elements take up from 0 K, which a calculated formation energy leaves out.", "Measured: cohesive energy 232.3 kcal/mol (rutile).", "Measured: cohesive energy 970.7 kJ/mol (298.15 K, atomisation enthalpy at 298 K).", "Measured: cohesive energy 3.34 eV per atom (heats of formation).", "Measured: density 9.37 g/cm³ (tetragonal).", "Measured: density 9640 kg/m³ (298 K).", "Measured: density 9.375 g/cm³ (β, single crystal).", "Measured: formation enthalpy -276.65 kJ/mol (298 K).", "Measured: formation enthalpy -277.4 kJ/mol (plattnerite, 298.15 K).", "Measured: formation enthalpy -277.4 kJ/mol (tetragonal, 298 K).", "Measured: optical gap 1.7 eV (β).", "Measured: volume 13.87 Å³/atom (diffraction).", "Measured: volume 13.88 Å³/atom (diffraction)."], "notes_on_the_results": {"notes": ["The values with spin–orbit coupling rest on a further run, with no atom moved. All the others leave it out. In our tests on four compounds of Pb, formation energies lay 0.12 eV per atom below measured enthalpies on average without the coupling, and 0.03 below with it. The coupling's change in the states at the Fermi level is only rough, above all near a band's edge, since its tetrahedra aren't corrected for the bands' curvature. The states vary steeply with energy near the Fermi level, so their average can be far from the density at that level itself.", "The states at the Fermi level are averaged over about 0.1 eV. Its bands overlap so little that this average may be what gives it most of them, so they and the Sommerfeld coefficient are only rough.", "Through its 6 O, Pb shares edges with 2 Pb, and corners with 8 Pb (Pb–O–Pb 129°).", "Another structure of this formula, a measured one (COD 9009091) in space group Pbcn, lies 2 meV per atom above the crystal, which counts as a tie, and its volume is about 3% smaller.", "The relaxed crystal is itself among the listed phases, one from the Materials Project, and the Materials Project or the COD lists a sample in its space group.", "No moments survive from a start with parallel spins.", "Any gap is under 0.05 eV, as the valence and conduction bands touch or nearly do.", "With spin–orbit coupling any gap is at most 0.02 eV.", "Its bands, in r²SCAN, touch or overlap only slightly, and that functional can close a real gap."]}, "run_times": {"relaxation_and_ground_state": ["r²SCAN single point, 5 runs (6 atoms): from 4 s (432 k-points) to 6 s (980 k-points) on 4 vCPUs, summing to 25 s.", "r²SCAN relaxation (6 atoms, 192 k-points, 6 steps): 8 s on 4 vCPUs (Intel Xeon Platinum 8375C).", "r²SCAN single point with band energies, 4 runs (6 atoms, 504 k-points): from 4 s (bands at 29 k-points) to 11 s (bands at 776 k-points) on 4 vCPUs (AMD EPYC 9R45), summing to 25 s.", "r²SCAN single point with density of states (6 atoms, 250 k-points, 2,000-point k-mesh for the density of states): 20 s on 4 vCPUs (AMD EPYC 7R43).", "r²SCAN+SOC single point with density of states (6 atoms, 250 k-points, 2,000-point k-mesh for the density of states): 44 s on 4 vCPUs (AMD EPYC 9R45).", "r²SCAN+SOC single point with band energies (6 atoms, 250 k-points, bands at 12 k-points): 3 s on one H100 GPU.", "Together these used 8.1 vCPU-minutes and 3 s of an H100."]}}